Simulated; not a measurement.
{"formula": "LaVO4", "space_group": "P2_1/c", "property": "the optical frequencies, with the atoms that move in each", "method": {"name": "lattice dynamics at Γ, starting from the crystal as relaxed in revPBE", "program": "our DFT code", "run_in": "revPBE", "as_run": ["Our DFT code calculated the vibrations at Γ by perturbation theory in revPBE, for the relaxed crystal."], "in_general": "The harmonic frequencies at the zone centre of the primitive cell are calculated in the ground state's own method and magnetic order, for a metal or an insulator. They leave out the longitudinal shift, anharmonicity and the rest of the zone, so they can't show that a crystal is stable. Against 15 or more crystals' measurements, r²SCAN's and HSE06's highest frequency was typically 2 or 3% off, more if soft. Our DFT code gives the force constants, or VASP the forces on displaced atoms, from which our own scripts take them. The scripts impose the crystal's symmetry and the acoustic sum rule, and find the modes."}, "notes": ["Our DFT code calculated the vibrations at Γ by perturbation theory in revPBE, for the relaxed crystal."], "structure": {"cell": {"a": 6.809, "b": 7.396, "c": 8.548, "beta": 125.36}, "sites": [["La", "4e", 0.1844, 0.1531, 0.2814], ["V", "4e", 0.3116, 0.662, 0.1991], ["O", "4e", 0.1165, 0.6566, 0.6156], ["O", "4e", 0.1742, 0.0026, 0.7507], ["O", "4e", 0.3478, 0.5999, 0.0242], ["O", "4e", 0.3954, 0.2151, 0.118]], "relaxed_in": "revPBE", "starting_structure": "a measured one from the Crystallography Open Database"}, "values": {"lowest_optical_vibration_at_Γ_in_cm⁻¹": 64, "highest_vibration_at_Γ_without_the_longitudinal_shift_in_cm⁻¹": 852}, "notes_on_the_results": {"notes": ["Optical vibrations at Γ in cm⁻¹, each with the element that has the largest share of its kinetic energy: 64 (83% La), 66 (75% La), 73 (81% La), 76 (62% La), 83 (84% La), 88 (85% La), 93 (77% La), 93 (91% La), 102 (53% La), 116 (78% O), 118 (52% La), 122 (49% O), 122 (45% La), 129 (42% O), 131 (58% O), 136 (48% O), 142 (84% O), 144 (77% O), 147 (44% La), 150 (41% O), 157 (72% O), 166 (60% O), 169 (56% O), 173 (80% O), 174 (83% O), 193 (80% O), 196 (88% O), 201 (61% O), 208 (93% O), 216 (87% O), 224 (80% O), 229 (96% O), 234 (96% O), 281 (86% O), 283 (94% O), 296 (85% O), 300 (95% O), 316 (93% O), 316 (87% O), 329 (87% O), 330 (95% O), 344 (94% O), 345 (95% O), 360 (96% O), 368 (85% O), 377 (89% O), 381 (89% O), 400 (80% O), 405 (91% O), 411 (74% O), 413 (92% O), 415 (77% O), 456 (80% O), 737 (65% O), 738 (64% O), 748 (63% O), 753 (65% O), 759 (64% O), 760 (67% O), 774 (69% O), 791 (70% O), 796 (68% O), 804 (76% O), 806 (69% O), 824 (98% O), 827 (84% O), 838 (87% O), 839 (98% O), 852 (79% O). In a polar crystal these are the transverse frequencies.", "Each element's frequency in cm⁻¹, if one of its atoms moved in every primitive cell, all in step, with the other atoms held, as a root mean square over sites and directions: La 111, V 493 and O 463. The root mean square of all the frequencies at Γ, with the three acoustic ones as zero, is 431 cm⁻¹."]}, "run_times": {"this_calculation": ["Our DFT code, revPBE DFPT Γ-point phonons with their ground state (24 atoms, 30 k-points): 31 s on 16 vCPUs (AMD EPYC)."]}}